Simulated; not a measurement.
{"film": "amorphous In–Ga oxide (In:Ga = 1:1)", "defect": "none", "method": "Plane-wave PAW DFT in VASP 6.6.1, with the potentials In_d, Ga_d_GW, Zn, O and H, at 450 eV, in a periodic amorphous cell of about 72 metal atoms, made self-consistent at the one k-point (¼, ¼, ¼). Each run begins with a rough one in PBEsol, which in a charged cell gives a BRMIX warning, as it starts from neutral atoms. Every run is a single point at a structure that r²SCAN relaxed in our DFT code, in a cell that a learned potential had quenched. The O K edge is the absorption of X-rays by one O's 1s electron, in the dipole approximation, as the mean of three polarisations. The cell is made self-consistent, without spin, with a whole 1s electron or half of one taken from that O and from the cell, in the meta-GGA r²SCAN or LAK. With that density held, the empty levels are found at four special k-points. A line's energy is its level, plus the cost in total energy of the whole hole in the same functional, plus one constant for each method, which puts crystalline ZnO's highest peak at 537.6 eV, the median of seven published spectra, which span 1.1 eV. Lines are Gaussians, 1 eV wide at half height, and there are no vibrations or excitations of a second electron. Everything is for 528 to 548 eV. The edge is where the cross-section first reaches 0.25 Mb, the mean energy is weighted by it, and a peak is a maximum that stands out by 3% of the highest. An initial-state shift is the depth of r²SCAN's 1s level with no hole, less the mean in the perfect cell. The O were drawn at random. In, Ga and Zn count as bonded to O within 2.65, 2.35 and 2.5 Å, and to H within 2.45, 2.2 and 2.25, and H to O within 1.3.", "film's_making": "The film is modelled by 8 cubic, periodic and stoichiometric cells of 180 atoms, with no surface and no hydrogen of their own. A learned potential cooled each from a melt, at 10 K/ps from 1,900 to 700 K, at no pressure. r²SCAN relaxed the cells to zero pressure, though a cube keeps a shear stress of about 1 GPa, and aged them: it put a vacancy (neutral, and +2) or a proton at each O, or a hydride beside each metal atom, relaxed, undid that and relaxed again, and kept any form that was over 0.04 eV lower with no O–O or metal–metal bond. A wider search can still find lower ones. A sputtered or ALD film isn't made so, and its structure may differ.", "known_errors": "At three sites in r²SCAN with a whole hole, a 3×3×3 mesh in place of the four k-points changed the cross-section by 1% on average, and moved the edge and peaks by at most 0.1 eV, though a faint peak can come or go. No larger cell was tried, and no second code has repeated a spectrum.", "lab_check": "Six measured peaks of crystalline β-Ga₂O₃, In₂O₃ and Mg(OH)₂ were compared with our nearest ones. On the scale that we had fixed beforehand, from the highest peaks of ZnO and MgO, r²SCAN's with a whole hole were 1.0 eV off on average, or 30% of the peaks' spacing, which misses our bar of 15%. That matched different peaks of MgO, so after seeing the spectra we set the scale here on ZnO alone. On it the miss is 0.5 eV (15%) with a whole hole in either functional, which is no fresh test. Half a hole does as well on the oxides, but gives no separate first peak in the hydroxide. The heights weren't checked, and we found no measured spectrum of a film like these or of a defect.", "series": "O K edges: perfect cells of amorphous In–Ga oxide (In:Ga = 1:1)", "cell": {"name": "cell 2", "atoms": "In36 Ga36 O108", "side_Å": 13.21, "film's_density_g/cm³": 6.02}, "atoms": [{"O": "atom 159", "neighbours_(and_how_many_O_each_metal_has)": "Ga at 1.86 Å (4 O), In at 2.12 Å (5 O), In at 2.24 Å (6 O), In at 2.59 Å (6 O)", "initial-state_shift_in_r²SCAN_eV": 0.22, "cross-section_in_Mb_at_every_0.5_eV_from_528_eV": {"r²SCAN, whole hole": "0.00 0.00 0.00 0.00 0.00 0.01 0.03 0.09 0.25 0.58 0.99 1.09 0.84 0.69 0.69 0.72 0.78 0.76 0.79 0.84 0.78 0.67 0.63 0.61 0.57 0.53 0.47 0.44 0.45 0.43 0.35 0.32 0.33 0.33 0.33 0.34 0.36 0.36 0.34 0.34 0.35"}, "peaks_in_eV_(and_Mb)": {"r²SCAN, whole hole": "533.3 (1.11), 537.5 (0.84), 546.2 (0.37)", "r²SCAN, half a hole": "533.3 (1.01), 537.4 (1.03), 545.8 (0.42)", "LAK, whole hole": "533.3 (1.04), 535.8 (0.77), 537.5 (0.78)"}, "edge_eV": {"r²SCAN, whole hole": 532.0, "r²SCAN, half a hole": 531.88, "LAK, whole hole": 531.97}, "mean_energy_eV": {"r²SCAN, whole hole": 538.48, "r²SCAN, half a hole": 538.69, "LAK, whole hole": 538.47}}, {"O": "atom 143", "neighbours_(and_how_many_O_each_metal_has)": "Ga at 1.88 Å (5 O), Ga at 2.02 Å (5 O), In at 2.20 Å (6 O), In at 2.23 Å (5 O)", "initial-state_shift_in_r²SCAN_eV": 0.17, "cross-section_in_Mb_at_every_0.5_eV_from_528_eV": {"r²SCAN, whole hole": "0.00 0.00 0.00 0.00 0.00 0.00 0.01 0.04 0.10 0.24 0.43 0.60 0.77 1.06 1.12 0.87 0.71 0.75 0.92 1.04 0.96 0.83 0.80 0.83 0.81 0.71 0.61 0.52 0.45 0.39 0.35 0.29 0.26 0.26 0.27 0.28 0.27 0.26 0.26 0.27 0.30"}, "peaks_in_eV_(and_Mb)": {"r²SCAN, whole hole": "534.8 (1.15), 537.5 (1.04), 539.6 (0.83)", "r²SCAN, half a hole": "534.9 (0.98), 537.5 (1.17), 539.4 (1.12)", "LAK, whole hole": "534.8 (1.13), 537.5 (0.98), 539.6 (0.80)"}, "edge_eV": {"r²SCAN, whole hole": 532.53, "r²SCAN, half a hole": 532.34, "LAK, whole hole": 532.53}, "mean_energy_eV": {"r²SCAN, whole hole": 538.59, "r²SCAN, half a hole": 538.98, "LAK, whole hole": 538.6}}, {"O": "atom 122", "neighbours_(and_how_many_O_each_metal_has)": "In at 2.07 Å (5 O), In at 2.07 Å (6 O), In at 2.08 Å (6 O)", "initial-state_shift_in_r²SCAN_eV": -0.42, "cross-section_in_Mb_at_every_0.5_eV_from_528_eV": {"r²SCAN, whole hole": "0.00 0.00 0.00 0.00 0.01 0.03 0.12 0.33 0.68 1.00 1.02 0.77 0.52 0.42 0.44 0.49 0.53 0.51 0.54 0.68 0.81 0.88 0.96 0.95 0.79 0.61 0.48 0.40 0.36 0.34 0.34 0.35 0.32 0.28 0.29 0.31 0.30 0.28 0.29 0.30 0.30"}, "peaks_in_eV_(and_Mb)": {"r²SCAN, whole hole": "532.7 (1.06), 539.2 (0.97), 545.6 (0.31)", "r²SCAN, half a hole": "532.8 (1.03), 539.4 (1.19)", "LAK, whole hole": "532.7 (1.03), 539.2 (0.92), 545.6 (0.31)"}, "edge_eV": {"r²SCAN, whole hole": 531.35, "r²SCAN, half a hole": 531.26, "LAK, whole hole": 531.3}, "mean_energy_eV": {"r²SCAN, whole hole": 538.28, "r²SCAN, half a hole": 538.48, "LAK, whole hole": 538.27}}, {"O": "atom 142", "neighbours_(and_how_many_O_each_metal_has)": "Ga at 1.88 Å (4 O), Ga at 1.93 Å (5 O), Ga at 1.98 Å (5 O)", "initial-state_shift_in_r²SCAN_eV": 0.47, "cross-section_in_Mb_at_every_0.5_eV_from_528_eV": {"r²SCAN, whole hole": "0.00 0.00 0.00 0.00 0.00 0.00 0.01 0.03 0.09 0.21 0.35 0.54 0.78 1.04 1.21 1.12 0.97 0.93 0.91 1.00 1.03 0.89 0.77 0.63 0.48 0.43 0.45 0.46 0.44 0.40 0.39 0.38 0.36 0.34 0.31 0.29 0.30 0.32 0.33 0.35 0.39"}, "peaks_in_eV_(and_Mb)": {"r²SCAN, whole hole": "535.0 (1.21), 537.8 (1.04)", "r²SCAN, half a hole": "538.0 (1.27)", "LAK, whole hole": "535.0 (1.19), 537.8 (1.00), 541.5 (0.46)"}, "edge_eV": {"r²SCAN, whole hole": 532.66, "r²SCAN, half a hole": 532.76, "LAK, whole hole": 532.6}, "mean_energy_eV": {"r²SCAN, whole hole": 538.69, "r²SCAN, half a hole": 539.15, "LAK, whole hole": 538.67}}, {"O": "atom 92", "neighbours_(and_how_many_O_each_metal_has)": "Ga at 1.82 Å (4 O), Ga at 1.93 Å (5 O), In at 2.20 Å (5 O)", "initial-state_shift_in_r²SCAN_eV": -0.16, "cross-section_in_Mb_at_every_0.5_eV_from_528_eV": {"r²SCAN, whole hole": "0.00 0.00 0.00 0.00 0.00 0.00 0.02 0.06 0.14 0.32 0.62 0.95 1.05 1.01 1.07 0.95 0.71 0.59 0.53 0.52 0.59 0.66 0.64 0.64 0.66 0.66 0.62 0.61 0.56 0.45 0.42 0.44 0.42 0.36 0.37 0.41 0.38 0.36 0.35 0.35 0.37"}, "peaks_in_eV_(and_Mb)": {"r²SCAN, whole hole": "533.9 (1.06), 535.0 (1.07), 540.2 (0.67), 545.5 (0.41)", "r²SCAN, half a hole": "535.2 (1.19), 539.8 (0.81), 541.4 (0.85), 545.2 (0.47)", "LAK, whole hole": "533.8 (1.02), 534.9 (1.02), 540.1 (0.64), 545.5 (0.39)"}, "edge_eV": {"r²SCAN, whole hole": 532.35, "r²SCAN, half a hole": 532.41, "LAK, whole hole": 532.25}, "mean_energy_eV": {"r²SCAN, whole hole": 538.85, "r²SCAN, half a hole": 539.2, "LAK, whole hole": 538.82}}, {"O": "atom 169", "neighbours_(and_how_many_O_each_metal_has)": "Ga at 1.95 Å (5 O), In at 2.08 Å (5 O), In at 2.27 Å (6 O), In at 2.39 Å (6 O)", "initial-state_shift_in_r²SCAN_eV": 0.58, "cross-section_in_Mb_at_every_0.5_eV_from_528_eV": {"r²SCAN, whole hole": "0.00 0.00 0.00 0.00 0.00 0.01 0.06 0.15 0.26 0.44 0.71 0.92 0.98 1.03 1.01 0.81 0.70 0.72 0.72 0.80 0.81 0.75 0.67 0.58 0.59 0.62 0.58 0.52 0.46 0.37 0.29 0.25 0.22 0.23 0.24 0.24 0.24 0.23 0.23 0.27 0.32"}, "peaks_in_eV_(and_Mb)": {"r²SCAN, whole hole": "534.7 (1.05), 537.8 (0.82), 540.5 (0.62)", "r²SCAN, half a hole": "533.8 (0.94), 538.1 (1.04), 540.3 (0.77)", "LAK, whole hole": "534.7 (1.04), 537.9 (0.77), 540.5 (0.60)"}, "edge_eV": {"r²SCAN, whole hole": 531.98, "r²SCAN, half a hole": 531.84, "LAK, whole hole": 531.95}, "mean_energy_eV": {"r²SCAN, whole hole": 538.1, "r²SCAN, half a hole": 538.39, "LAK, whole hole": 538.09}}, {"O": "atom 132", "neighbours_(and_how_many_O_each_metal_has)": "Ga at 1.84 Å (5 O), In at 2.10 Å (5 O), In at 2.14 Å (6 O)", "initial-state_shift_in_r²SCAN_eV": 0.1, "cross-section_in_Mb_at_every_0.5_eV_from_528_eV": {"r²SCAN, whole hole": "0.00 0.00 0.00 0.00 0.00 0.01 0.03 0.09 0.20 0.40 0.66 0.97 1.24 1.09 0.73 0.62 0.71 0.79 0.78 0.83 0.84 0.72 0.64 0.59 0.53 0.51 0.52 0.52 0.48 0.41 0.32 0.27 0.28 0.31 0.31 0.29 0.27 0.28 0.30 0.32 0.36"}, "peaks_in_eV_(and_Mb)": {"r²SCAN, whole hole": "534.1 (1.25), 537.8 (0.85), 544.9 (0.31)", "r²SCAN, half a hole": "534.3 (1.08), 537.7 (1.07), 541.1 (0.74)", "LAK, whole hole": "534.1 (1.24), 537.8 (0.83)"}, "edge_eV": {"r²SCAN, whole hole": 532.15, "r²SCAN, half a hole": 532.05, "LAK, whole hole": 532.16}, "mean_energy_eV": {"r²SCAN, whole hole": 538.36, "r²SCAN, half a hole": 538.67, "LAK, whole hole": 538.35}}, {"O": "atom 108", "neighbours_(and_how_many_O_each_metal_has)": "Ga at 1.86 Å (5 O), In at 2.10 Å (5 O), In at 2.17 Å (6 O), Ga at 2.31 Å (5 O)", "initial-state_shift_in_r²SCAN_eV": 0.08, "cross-section_in_Mb_at_every_0.5_eV_from_528_eV": {"r²SCAN, whole hole": "0.00 0.00 0.00 0.00 0.00 0.01 0.06 0.14 0.31 0.57 0.77 0.80 0.73 0.73 0.81 0.75 0.63 0.54 0.54 0.66 0.88 1.04 1.02 0.93 0.77 0.57 0.46 0.44 0.44 0.44 0.40 0.34 0.29 0.28 0.29 0.29 0.30 0.32 0.33 0.32 0.33"}, "peaks_in_eV_(and_Mb)": {"r²SCAN, whole hole": "533.3 (0.81), 535.1 (0.81), 538.6 (1.05)", "r²SCAN, half a hole": "533.5 (0.87), 535.3 (0.80), 539.0 (1.23)", "LAK, whole hole": "533.3 (0.79), 535.1 (0.79), 538.6 (1.01)"}, "edge_eV": {"r²SCAN, whole hole": 531.87, "r²SCAN, half a hole": 531.74, "LAK, whole hole": 531.8}, "mean_energy_eV": {"r²SCAN, whole hole": 538.57, "r²SCAN, half a hole": 538.83, "LAK, whole hole": 538.56}}], "mean_spectrum_of_those_atoms": {"cross-section_in_Mb_at_every_0.5_eV_from_528_eV": {"r²SCAN, whole hole": "0.00 0.00 0.00 0.00 0.00 0.01 0.04 0.11 0.25 0.47 0.69 0.83 0.87 0.89 0.88 0.79 0.72 0.70 0.72 0.80 0.84 0.80 0.76 0.72 0.65 0.58 0.52 0.49 0.45 0.40 0.36 0.33 0.31 0.30 0.30 0.31 0.30 0.30 0.30 0.32 0.34", "r²SCAN, half a hole": "0.00 0.00 0.00 0.00 0.01 0.03 0.07 0.15 0.28 0.47 0.65 0.76 0.80 0.83 0.87 0.88 0.83 0.79 0.83 0.93 0.98 0.98 0.97 0.93 0.85 0.77 0.72 0.68 0.61 0.51 0.45 0.41 0.38 0.37 0.36 0.36 0.35 0.34 0.35 0.37 0.38", "LAK, whole hole": "0.00 0.00 0.00 0.00 0.00 0.01 0.05 0.13 0.27 0.48 0.69 0.81 0.84 0.87 0.87 0.77 0.69 0.67 0.69 0.76 0.80 0.77 0.73 0.68 0.62 0.55 0.51 0.48 0.45 0.40 0.36 0.33 0.31 0.29 0.30 0.30 0.30 0.29 0.30 0.31 0.33"}, "peaks_in_eV_(and_Mb)": {"r²SCAN, whole hole": "534.7 (0.90), 537.9 (0.84)", "r²SCAN, half a hole": "535.2 (0.88), 538.2 (0.98)", "LAK, whole hole": "534.7 (0.88), 538.0 (0.80)"}, "edge_eV": {"r²SCAN, whole hole": 531.99, "r²SCAN, half a hole": 531.89, "LAK, whole hole": 531.95}, "mean_energy_eV": {"r²SCAN, whole hole": 538.49, "r²SCAN, half a hole": 538.8, "LAK, whole hole": 538.48}}, "run_times": ["r²SCAN ground state, with core levels and field gradients, in VASP (180 atoms): 407 s on 16 vCPUs (AMD EPYC).", "r²SCAN single point with a core hole, and its absorption at that density, in VASP, 8 runs (180 atoms): 1,481 to 3,129 s each on 16 vCPUs (AMD EPYC, Intel Xeon).", "r²SCAN single point with half a core hole, and its absorption at that density, in VASP, 8 runs (180 atoms): 1,795 to 3,984 s each on 16 vCPUs (AMD EPYC, Intel Xeon).", "LAK single point with a core hole, and its absorption at that density, in VASP, 8 runs (180 atoms): 1,252 to 3,168 s each on 16 vCPUs (AMD EPYC, Intel Xeon).", "LAK ground state, with core levels and field gradients, in VASP (180 atoms): 753 s on 16 vCPUs (Intel Xeon)."]}